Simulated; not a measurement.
{"material": "amorphous SiO₂/largely crystalline HfO₂ with an oxide layer of 75% Ce and 25% Tc", "family": "dipole layers between amorphous silica and largely crystalline hafnia", "design": {"dopant": "Ce", "codopant": "Tc", "share": 25}, "added_cations_1e14_per_cm2": {"Ce": 5.44, "Tc": 1.81}, "method": "Learned potentials made this structure. NEP89 quenched the two films, and PET-MAD relaxed them, and then, with every mass set to 25 u, melted the middle of the stack at 5000 K, held it at 3200 K for 4.5 ps, cooled it to 1400 K in 9 ps and then to 100 K, and relaxed it. r²SCAN at 500 eV (PAW, Γ point, dipole correction) then relaxed it for up to 12 steps, towards 0.12 eV/Å. Atoms tagged 0 stayed where the potentials put them, and those tagged 2 moved as one body. The undoped stacks' and crystalline oxides' values were calculated beforehand in the DFT code, with the same PAW files. A threshold shift is the vacuum step of a blank, which is the same stack with a layer of HfO₂, less this stack's. In trials with Tc alone, no chain of bonds joined the silica to the hafnia in 8 of 11 cells. The shift of such a cell is that of two separate faces with the oxide between them, and not of a bonded gate stack.", "check_against_measurements": "This method missed its check: for six elements, differences between mean shifts were 0.32 V off, where 0.25 was allowed and predicting no change gives 0.44. That supports a large change's direction, and not its size. The other quantities are unchecked. No measured shift was compared for Ce. No measured shift was compared for Tc.", "limits": "There is no silicon channel, gate metal or fixed charge, and the layer was put at the interface by hand. The potentials have no explicit long-range electrostatics. PET-MAD's energies favour large dipoles more than r²SCAN's do, so it probably exaggerates differences between layers. The slab's free faces can set its gap. The melt's height is fixed by an assumed volume for each oxide, which the added thickness mostly repeats.", "note": "This is one small glass. Its step scatters from glass to glass by 0.6 to 1.2 V, depending on the layer, so only the mean of many is a prediction. A state's shares are as the DFT code divides it among the atoms, and another division would give other shares.", "zero_of_the_shifts": "The blank only adds HfO₂ to HfO₂, which should shift nothing, yet its vacuum step lies 0.26 ± 0.05 V from that of the stack with no layer, for an unknown cause. So the zero of these shifts is unsure by about that much, and those from the blank were mostly more negative than the measured ones.", "threshold_shift_of_all_cells_V": {"mean": -0.52, "standard_error": 0.061, "cells": 114, "mean_from_the_stack_with_no_layer": -0.253}, "r2SCAN": {"vacuum_step_hafnia_less_silica_eV": -1.028, "slab_gap_eV": 1.378, "highest_filled_state_shares": {"O": 0.93, "Si": 0.01, "Hf": 0.03, "Ce": 0.03, "Tc": 0.0}, "lowest_empty_state_shares": {"O": 0.03, "Si": 0.0, "Hf": 0.0, "Ce": 0.96, "Tc": 0.0}, "threshold_shift_V": 0.021, "largest_force_left_eV_per_angstrom": 0.072, "dopants": {"Ce": {"effective_coordination_number": 4.57, "oxygen_bond_angstrom": 2.182, "share_of_its_oxygens_on_Si": 0.28, "share_of_its_oxygens_on_Hf": 0.52}, "Tc": {"effective_coordination_number": 4.3, "oxygen_bond_angstrom": 1.762, "share_of_its_oxygens_on_Si": 0.0, "share_of_its_oxygens_on_Hf": 0.0}}, "Si_O_Si_bridges": 43, "oxygens_on_one_Si": 10, "O_O_bonds": 0}, "structure_from_the_learned_potentials": {"cell_angstrom": [10.5, 10.5, 30.0], "elements": "O Si O Si O O O O O O Si O Si O O O O Si O Si O O O Si O O Si O O O O Si Si Si O O Si O Si O O O O O O O Si Si Si O Si O Si Si O Si O O O O Si O Si Si O O O O O O Si O O Hf O O Hf Hf Hf Hf O Hf O O Hf O Hf Hf Hf Hf O Hf O O O Hf O O Hf Hf O O O O O O O O O O O Hf Hf O O O O O Hf O Hf Hf O Hf Hf O O O Hf O O O O O O O Hf O O O O O O O Ce O O O O O O O O Ce O O O O O Ce O Ce O O Tc Tc O Ce O O Ce", "tags": "011100111010010010100100011001100000111000110001110100000111101111111011211212222112122221111221122112222122121211212221211211122221121111121211111111111111111111111111111", "positions_angstrom": [[3.092, 1.121, 7.51], [9.442, 9.159, 11.173], [5.456, 6.124, 9.483], [4.61, 7.079, 13.081], [2.183, 6.984, 5.719], [3.866, 6.94, 7.76], [1.703, 2.172, 9.585], [9.679, 8.42, 9.67], [8.001, 10.094, 19.283], [9.058, 6.115, 8.428], [1.615, 9.996, 10.935], [5.565, 9.463, 7.352], [1.804, 0.98, 8.476], [10.427, 6.116, 10.556], [3.583, 2.873, 5.696], [0.832, 9.074, 6.358], [8.508, 1.634, 10.281], [8.568, 6.41, 6.918], [2.005, 10.126, 9.357], [7.041, 9.083, 7.914], [3.903, 4.361, 7.993], [9.76, 8.078, 12.322], [1.005, 6.893, 8.031], [4.42, 4.039, 6.479], [9.868, 6.897, 6.028], [5.583, 6.672, 14.274], [5.513, 2.62, 10.915], [9.535, 0.22, 5.35], [8.294, 2.97, 7.979], [8.664, 1.886, 12.985], [1.908, 8.49, 11.402], [8.001, 0.454, 5.882], [0.483, 0.132, 6.084], [3.167, 1.306, 5.905], [6.786, 10.088, 5.144], [8.024, 4.979, 6.295], [3.556, 4.688, 11.571], [9.322, 5.084, 12.638], [9.539, 3.765, 17.443], [7.524, 7.674, 7.16], [7.779, 2.079, 5.704], [0.487, 0.898, 7.531], [6.748, 8.544, 9.465], [2.509, 3.456, 11.783], [7.997, 10.326, 7.411], [5.934, 3.531, 6.686], [3.774, 6.914, 6.115], [8.0, 2.969, 9.54], [2.634, 2.081, 10.923], [0.049, 10.338, 11.146], [7.532, 3.424, 6.627], [5.378, 7.512, 11.685], [3.947, 5.738, 8.866], [5.308, 9.598, 5.755], [4.627, 8.132, 5.404], [0.841, 7.464, 6.507], [4.285, 0.281, 5.338], [6.385, 3.04, 9.64], [1.005, 8.923, 14.397], [8.097, 9.998, 11.625], [7.962, 1.132, 11.734], [4.343, 5.45, 5.651], [10.254, 6.958, 9.158], [6.318, 7.197, 10.365], [8.663, 4.189, 10.305], [3.48, 5.837, 12.713], [4.161, 1.919, 10.413], [3.073, 5.454, 10.194], [7.644, 4.532, 14.772], [1.712, 0.873, 5.273], [8.958, 5.511, 11.151], [10.283, 8.116, 17.013], [3.711, 3.137, 22.849], [6.867, 8.386, 19.265], [9.482, 10.064, 15.305], [8.912, 8.383, 24.804], [9.162, 3.556, 13.972], [10.208, 3.132, 24.432], [2.297, 8.384, 23.331], [4.96, 3.132, 24.433], [6.432, 10.132, 23.041], [6.62, 1.147, 19.336], [8.277, 4.727, 17.606], [8.961, 6.632, 22.846], [9.338, 10.111, 20.764], [8.911, 1.385, 24.803], [10.208, 6.632, 24.431], [10.21, 10.131, 24.432], [7.545, 1.382, 23.328], [1.26, 4.978, 19.335], [2.983, 8.384, 21.023], [3.669, 3.128, 20.754], [5.749, 5.441, 17.532], [8.96, 10.131, 22.846], [3.662, 8.385, 24.807], [6.695, 5.086, 19.252], [0.157, 6.672, 19.171], [3.662, 4.889, 24.808], [2.296, 4.886, 23.332], [3.872, 6.465, 20.704], [5.58, 6.992, 19.937], [0.853, 4.883, 24.854], [3.662, 1.386, 24.806], [8.912, 4.884, 24.804], [1.183, 6.634, 23.043], [0.034, 6.705, 14.652], [8.962, 3.133, 22.845], [6.105, 8.382, 24.852], [4.796, 1.716, 17.696], [6.434, 3.132, 23.043], [2.614, 10.42, 19.156], [4.96, 10.132, 24.433], [9.302, 6.662, 20.746], [10.453, 8.407, 20.964], [6.104, 1.382, 24.854], [1.334, 1.595, 17.198], [1.183, 3.133, 23.044], [1.183, 10.134, 23.044], [7.546, 4.882, 23.328], [4.939, 4.6, 20.305], [2.295, 1.384, 23.332], [8.924, 3.089, 20.685], [7.213, 0.972, 17.378], [7.545, 8.383, 23.328], [3.825, 10.32, 20.701], [2.506, 4.901, 21.23], [7.758, 1.311, 21.173], [3.711, 10.134, 22.848], [4.959, 6.632, 24.432], [6.432, 6.632, 23.041], [3.712, 6.635, 22.848], [7.222, 3.099, 19.432], [10.299, 1.476, 20.841], [0.854, 8.383, 24.856], [2.701, 6.399, 19.1], [2.484, 1.387, 21.224], [1.134, 1.386, 19.229], [0.544, 4.526, 17.423], [6.818, 8.383, 17.242], [0.854, 1.382, 24.856], [7.807, 4.936, 21.18], [6.104, 4.881, 24.854], [3.931, 3.62, 16.047], [8.294, 7.91, 15.081], [1.406, 8.432, 18.995], [5.096, 10.273, 15.7], [0.689, 3.649, 14.06], [4.961, 1.618, 20.508], [7.869, 8.37, 21.201], [3.189, 1.377, 15.141], [0.079, 10.149, 19.042], [5.04, 4.022, 11.631], [9.818, 2.8, 18.763], [1.12, 7.145, 12.846], [3.512, 8.149, 13.622], [9.591, 2.997, 15.995], [7.709, 6.541, 10.934], [8.021, 6.692, 19.205], [6.378, 1.6, 11.83], [6.888, 6.022, 15.94], [2.5, 8.609, 16.99], [7.236, 10.068, 15.981], [10.29, 4.718, 20.707], [5.444, 9.827, 19.629], [9.995, 8.352, 15.371], [4.628, 2.035, 16.017], [2.333, 0.723, 11.76], [3.117, 9.469, 15.347], [2.305, 3.167, 19.254], [6.062, 2.167, 15.136], [1.489, 3.029, 15.805]]}, "structure_after_r2SCAN": {"cell_angstrom": [10.5, 10.5, 30.0], "elements": "O Si O Si O O O O O O Si O Si O O O O Si O Si O O O Si O O Si O O O O Si Si Si O O Si O Si O O O O O O O Si Si Si O Si O Si Si O Si O O O O Si O Si Si O O O O O O Si O O Hf O O Hf Hf Hf Hf O Hf O O Hf O Hf Hf Hf Hf O Hf O O O Hf O O Hf Hf O O O O O O O O O O O Hf Hf O O O O O Hf O Hf Hf O Hf Hf O O O Hf O O O O O O O Hf O O O O O O O Ce O O O O O O O O Ce O O O O O Ce O Ce O O Tc Tc O Ce O O Ce", "tags": "011100111010010010100100011001100000111000110001110100000111101111111011211212222112122221111221122112222122121211212221211211122221121111121211111111111111111111111111111", "positions_angstrom": [[3.092, 1.121, 7.51], [9.483, 9.114, 11.177], [5.464, 6.106, 9.474], [4.646, 7.068, 13.056], [2.183, 6.984, 5.719], [3.866, 6.94, 7.76], [1.69, 2.176, 9.574], [9.7, 8.394, 9.674], [7.977, 9.81, 19.082], [9.058, 6.115, 8.428], [1.645, 9.996, 10.913], [5.565, 9.463, 7.352], [1.804, 0.98, 8.476], [10.454, 6.083, 10.532], [3.583, 2.873, 5.696], [0.832, 9.074, 6.358], [8.478, 1.554, 10.2], [8.568, 6.41, 6.918], [2.01, 10.124, 9.335], [7.041, 9.083, 7.914], [3.903, 4.361, 7.993], [9.829, 8.036, 12.325], [1.005, 6.893, 8.031], [4.42, 4.039, 6.479], [9.868, 6.897, 6.028], [5.612, 6.66, 14.241], [5.519, 2.588, 10.891], [9.535, 0.22, 5.35], [8.294, 2.97, 7.979], [8.682, 1.804, 12.87], [1.988, 8.487, 11.334], [8.001, 0.454, 5.882], [0.483, 0.132, 6.084], [3.167, 1.306, 5.905], [6.786, 10.088, 5.144], [8.024, 4.979, 6.295], [3.592, 4.66, 11.561], [9.375, 5.069, 12.638], [9.52, 3.483, 17.27], [7.524, 7.674, 7.16], [7.779, 2.079, 5.704], [0.487, 0.898, 7.531], [6.764, 8.522, 9.457], [2.522, 3.455, 11.766], [7.997, 10.326, 7.411], [5.934, 3.531, 6.686], [3.774, 6.914, 6.115], [8.016, 2.946, 9.537], [2.637, 2.087, 10.898], [0.079, 10.302, 11.157], [7.532, 3.424, 6.627], [5.419, 7.504, 11.67], [3.947, 5.738, 8.866], [5.308, 9.598, 5.755], [4.627, 8.132, 5.404], [0.841, 7.464, 6.507], [4.285, 0.281, 5.338], [6.407, 3.064, 9.65], [1.052, 8.842, 14.299], [8.113, 9.92, 11.593], [7.947, 1.049, 11.652], [4.343, 5.45, 5.651], [10.262, 6.938, 9.153], [6.347, 7.17, 10.348], [8.729, 4.12, 10.333], [3.534, 5.815, 12.695], [4.156, 1.931, 10.361], [3.088, 5.446, 10.2], [7.641, 4.378, 14.633], [1.712, 0.873, 5.273], [8.999, 5.474, 11.151], [10.145, 8.001, 16.886], [3.706, 2.851, 22.651], [6.832, 8.111, 19.091], [9.472, 9.898, 15.11], [8.907, 8.097, 24.606], [9.192, 3.44, 13.865], [10.204, 2.846, 24.234], [2.292, 8.099, 23.133], [4.956, 2.847, 24.235], [6.427, 9.847, 22.843], [6.603, 0.874, 19.171], [8.251, 4.427, 17.464], [8.956, 6.346, 22.648], [9.318, 9.835, 20.565], [8.907, 1.099, 24.605], [10.204, 6.346, 24.233], [10.205, 9.846, 24.234], [7.541, 1.096, 23.13], [1.242, 4.699, 19.156], [2.955, 8.105, 20.823], [3.64, 2.844, 20.549], [5.707, 5.195, 17.39], [8.956, 9.845, 22.648], [3.658, 8.099, 24.609], [6.666, 4.794, 19.093], [0.116, 6.37, 18.969], [3.657, 4.603, 24.61], [2.291, 4.6, 23.134], [3.847, 6.183, 20.516], [5.562, 6.725, 19.798], [0.848, 4.597, 24.656], [3.657, 1.1, 24.608], [8.907, 4.598, 24.606], [1.179, 6.348, 22.845], [0.195, 6.603, 14.637], [8.958, 2.847, 22.647], [6.1, 8.096, 24.654], [4.851, 1.662, 17.48], [6.429, 2.846, 22.845], [2.611, 10.134, 18.938], [4.955, 9.846, 24.235], [9.263, 6.374, 20.537], [10.423, 8.113, 20.763], [6.1, 1.096, 24.656], [1.342, 1.213, 16.972], [1.178, 2.847, 22.846], [1.178, 9.849, 22.846], [7.542, 4.596, 23.13], [4.906, 4.322, 20.122], [2.291, 1.098, 23.134], [8.926, 2.799, 20.493], [7.221, 0.73, 17.193], [7.541, 8.097, 23.131], [3.798, 10.036, 20.496], [2.476, 4.606, 21.029], [7.746, 1.011, 20.976], [3.706, 9.848, 22.65], [4.955, 6.346, 24.234], [6.428, 6.346, 22.843], [3.707, 6.35, 22.65], [7.209, 2.811, 19.273], [10.288, 1.204, 20.661], [0.849, 8.097, 24.658], [2.673, 6.116, 18.921], [2.462, 1.104, 21.012], [1.123, 1.093, 19.031], [0.515, 4.251, 17.25], [6.757, 8.134, 17.048], [0.849, 1.096, 24.658], [7.793, 4.67, 20.982], [6.1, 4.596, 24.656], [3.974, 3.438, 15.696], [8.284, 7.686, 14.901], [1.373, 8.131, 18.837], [5.026, 10.205, 15.694], [0.729, 3.464, 13.96], [4.936, 1.34, 20.31], [7.846, 8.089, 20.998], [3.188, 1.199, 14.908], [0.064, 9.88, 18.878], [5.061, 3.975, 11.644], [9.81, 2.49, 18.564], [1.261, 7.149, 12.787], [3.527, 8.126, 13.572], [9.57, 2.742, 15.816], [7.734, 6.488, 10.904], [7.982, 6.422, 18.986], [6.363, 1.509, 11.759], [6.899, 5.838, 15.862], [2.462, 8.233, 16.852], [7.18, 9.845, 15.817], [10.266, 4.426, 20.516], [5.418, 9.561, 19.426], [9.946, 8.184, 15.221], [4.681, 1.854, 15.778], [2.351, 0.727, 11.732], [3.01, 9.389, 15.372], [2.286, 2.884, 19.025], [6.142, 1.932, 14.928], [1.516, 2.771, 15.671]]}, "run_times": ["melt and quench of 2 cells with the learned potential PET-MAD, 64 runs (171 atoms): 2,659 to 7,281 s each on 4 vCPUs (AMD EPYC, Intel Xeon).", "r²SCAN relaxation, 127 runs (171 atoms): 703 to 15,956 s each on 16 vCPUs (AMD EPYC, Intel Xeon).", "HSE06 single point, 4 runs (171 atoms): 905 to 3,491 s each on 16 vCPUs (AMD EPYC, Intel Xeon).", "r²SCAN relaxation, with no result as it passed its time limit: 21,604 s on 16 vCPUs (AMD EPYC)."]}